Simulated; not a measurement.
{"formula": "Y2GaSnGe", "space_group": "Pmmn", "property": "optical response and colour of a metal", "method": {"name": "r²SCAN", "program": "dft", "known_error": "In our tests on 21 metals, its reflectance near 633 nm missed the measured one by 4 percentage points in the median, but by 19 to 28 in copper, TiN and AuAl₂, and in an earlier test by 38 in VN."}, "notes": ["The spectrum is that of independent particles, without local fields or spin–orbit coupling. The free electrons' damping isn't calculated, but taken as 0.1 eV. The transitions between bands are smeared by 0.1 eV, and their lifetimes, which would smooth peaks and dips, are left out.", "A reflectance is a flat surface's at normal incidence, and the colour is that of its mirror reflection in daylight. They and ε are means over polarisations. The film is free-standing and has that mean ε, and the sunlight is AM1.5G. The sphere is far smaller than the wavelength, and a value for a range is a mean over photon energy.", "The lowest plasmon is taken as the first energy at which ε₁ rises through zero with an ε₂ under 2, or under 5 if that zero is sharp. The strongest peak of energy loss can lie far higher. Over 8 eV ε₁ often grazes zero, so the plasmon can be many eV wide, and another zero could have counted. Its energy hasn't been tested against measurement."], "structure": {"origin_choice": 2, "cell": {"a": 4.236, "b": 8.656, "c": 6.337}, "sites": [["Y", "4e", 0.25, 0.5325, 0.2468], ["Ga", "2a", 0.25, 0.25, 0.5523], ["Sn", "2b", 0.25, 0.75, 0.7276], ["Ge", "2a", 0.25, 0.25, 0.9445]], "relaxed_in": "r²SCAN", "starting_structure": "a calculated one from the Alexandria database"}, "values": {"unscreened_plasma_energy_of_free_electrons_eV": 4.14, "least_unscreened_plasma_energy_over_polarisations_eV": 2.39, "polarisation_of_plasmon_and_onset": "along c", "lowest_plasmon_eV": 14.15, "interband_onset_eV": null, "reflectance_percent": {"450 nm": 49, "550 nm": 53, "633 nm": 56, "650 nm": 56}, "permittivity_at_633_nm": {"ε1": -0.29, "ε2": 18}, "interband_ε2": {"0.5 eV": 41, "0.75 eV": 34, "1 eV": 28, "1.25 eV": 29, "1.5 eV": 23, "2 eV": 17, "3 eV": 15, "5 eV": 9.4}, "plasmonic_quality_−ε1/ε2_at_633_nm": 0.02, "colour_CIELAB": {"L*": 78, "a*": 1, "b*": 3, "C*": 3}, "sunlight_absorbed_by_an_opaque_piece_percent": 44, "daylight_through_a_10_nm_film_percent": 26, "width_of_hyperbolic_range_eV": 0.0, "absorption_of_a_small_sphere_in_water_um2_per_um3": {"400 to 700 nm": 14, "700 to 1350 nm": 4.8}, "mean_interband_ε2_from_800_to_2500_nm": 30}, "ground_state": {"method": "r²SCAN", "program": "dft", "energy_above_hull_meV_per_atom": 69, "magnetic_order": "none"}, "notes_on_the_results": {"notes": ["The free electrons' plasma energy is 4.14 eV (4.3 along a, 2.4 along b and 5.2 along c). The plasmon is given for light polarised along c, where the crystal conducts best. With the transitions between bands, the lowest plasmon lies at 14.15 eV, where that polarisation's ε₁ rises through zero and ε₂, with the free electrons' part, is 0.18.", "For light polarised along c, the ε₂ of the transitions between bands is already over 1 at 0.3 eV, the lowest energy that is looked at, so no onset is given. A clear window, in which it stays under 1 just above the plasmon, is looked for only where the plasmon lies under 5 eV.", "At 633 nm, by axis, ε is 3.0 + 19i along a, 11 + 16i along b and −15 + 18i along c. Depending on the polarisation, it reflects 51% along a, 44% along b and 72% along c, a contrast of 27 points by the unrounded values.", "The absorption of a small sphere of it in water has no strong, clear peak between 0.5 and 5 eV, but rises to 57 μm² per μm³ by 5 eV. The sphere's plasmon needs ε₁ near −3.5 and a small ε₂.", "From 0.54 eV to 4.42 eV, ε₁ is negative for one polarisation and positive for another. But to count as hyperbolic it has to be larger in size than ε₂ in both, and no such range is 0.05 eV wide. Within that stretch it comes nearest at 1.81 eV, where ε is 3.7 + 19i along a, 12 + 15i along b and −20 + 24i along c."]}, "run_times": {"this_property": ["r²SCAN single point with independent-particle optics (10 atoms, 240 k-points, 60-point k-mesh for the optics, 150 bands, k·p interpolation between the k-points): 72 s on 4 vCPUs (AMD EPYC)."]}}